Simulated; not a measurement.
{"formula": "MgGeAs2", "space_group": "I-42d", "property": "point defect", "of": {"defect": "Sb on Ge's site"}, "method": {"name": "DD-RSH-CAM supercell at one k-point, with the atoms relaxed from where r²SCAN left them after a search in PBEsol, and corrected for its size, with r²SCAN's changes of energy in a larger supercell of 96 atoms", "program": "VASP 6.6.1, with our DFT code for the band gap and the permittivities, and pydefect 0.10.1 for the correction", "known_error": "Seventeen donors' levels were 0.19 eV from measured ones on average, but the six deeper than 0.1 eV were 0.4 off and the worst 1.7; those tests had no larger supercell and no relaxation in the hybrid."}, "notes": ["Charges from +1 to −1 were calculated, in a supercell of 48 atoms whose images lie 10.9 Å apart. There, at one mean-value k-point, away from Γ, VASP relaxed nine defect structures with PBEsol, and then, with r²SCAN, the best at each charge that the defect held. A relaxation stops, often at its first step in the second functional, once it is predicted to gain under 4 meV more in the first or 8 meV in the second, and that gain is counted. One that runs out of steps may have up to 50 meV left. The size correction (after Kumagai and Oba) uses a static permittivity of 11.9 to 12.5 by axis.", "Only the nearest neighbours are listed, so longer bonds may be left out.", "The remaining notes are on the crystal's structure and ground state.", "The gap in r²SCAN is typically 20 to 30% too narrow, by our tests."], "structure": {"cell": {"a": 5.962, "c": 11.097}, "sites": [["Mg", "4a", 0, 0, 0], ["Ge", "4b", 0, 0, 0.5], ["As", "8d", 0.2752, 0.25, 0.125]], "relaxed_in": "r²SCAN", "starting_structure": "a calculated one from the Materials Project"}, "values": {"host_band_gap_eV": 1.72, "stable_charges": [1, 0], "transition_levels": [{"charges": "+1/0", "above_valence_band_eV": 1.49, "below_conduction_band_eV": 0.24}], "capture_of_a_carrier": {"charge_before": 0, "captures": "hole", "zero_phonon_line_eV": 1.49, "relaxation_energy_eV": 0.31, "mean_phonon_energy_meV": 20, "huang_rhys_factor": 15.2, "classical_barrier_to_nonradiative_capture_eV": 1.14, "emission_peak_if_radiative_eV": 1.18, "emission_width_at_300_K_eV": 0.3}}, "ground_state": {"method": "r²SCAN", "program": "our DFT code", "energy_above_hull_meV_per_atom": 8, "magnetic_order": "none"}, "notes_on_the_results": {"notes": ["VASP then relaxed the perfect cell and three of the defect's structures in DD-RSH-CAM, on the same lattice. The perfect cell's atoms moved by up to 0.03 Å, which gained 0.04 eV, and the defect's structures were given the same moves beforehand. The valence-band top is the perfect cell's highest level, moved by r²SCAN's step from its k-point to the true top. The gap of 1.72 eV is DD-RSH-CAM's by our DFT code on r²SCAN's structure, plus the 0.03 eV by which relaxing widened it at the cell's k-point. DD-RSH-CAM's share of exact exchange falls from 100% at short range to 10% at long range, which is the inverse of the crystal's electronic permittivity, and is half way between at 0.4 Å.", "With r²SCAN, VASP also relaxed the states that are stable or nearly so in a larger supercell, of 96 atoms whose images lie 13.8 Å apart, and corrected them likewise. That changed their energies by −0.02 eV at +1, −0.03 eV at 0 and +0.15 eV at −1. DD-RSH-CAM wasn't run in that cell, and its energies at those charges are given the same changes.", "As the Fermi level rises through the gap, the defect's charge goes from +1 to 0. (+1/0) lies 1.49 eV above the valence-band top and 0.24 eV below the conduction-band bottom. No negative state was found to be stable in the gap (though the crossing (0/−1) lies only 0.10 eV inside the conduction band).", "Counting from the valence-band top, the study from r²SCAN's energies, in HSE06's gap of 1.5 eV, has (+1/0) at 1.23 eV. That puts (+1/0) 0.28 eV below HSE06's conduction-band bottom.", "At a charge of +1, it has 4 As at 2.57 Å, where Ge had 4 As at 2.43 Å. At a charge of 0, with one unpaired electron and 63% of the atoms' spin on two As and one Sb, it has 4 As at 2.61 to 2.70 Å, where Ge had 4 As at 2.43 Å.", "The defect's own relaxation in DD-RSH-CAM gained 0.01 eV at +1, 0.03 eV at 0 and 0.03 eV at −1.", "At a charge of 0 the defect can capture a hole from the valence-band top, which frees 1.49 eV. The atoms then move, by 4.3 amu^½ Å in mass-weighted distance, and give 0.31 eV to phonons, so the emission peaks at 1.18 eV. Of that relaxation, 0.02 eV is the correction for the cell's size, mostly for the ions' polarisation beyond it. The motion and its forces are only those within the cell. By the forces that set off that motion, the phonons' mean energy is 20 meV, and so the Huang–Rhys factor is 15. That makes the band 0.18 eV wide at half its height in the cold, and 0.30 eV at 300 K. The two states' parabolas cross 1.1 eV up, which is the classical barrier to capture without light. Any error in DD-RSH-CAM's gap passes into these energies. Stiff modes rule the phonons' mean energy, so the Huang–Rhys factor is a lower bound. This hybrid's light wasn't checked against measurement."]}, "run_times": {"this_property": ["Our DFT code, r²SCAN DFPT permittivity and Born charges with their ground state (8 atoms, 147 k-points, 8×8×8 k-mesh for the density and further k-points of its own for the field's response): 40 s on 16 vCPUs (AMD EPYC).", "Our DFT code, RPA@r²SCAN dielectric matrix at one q-point with its ground state (8 atoms, 4 k-points, 823 empty bands, 150 eV screening cutoff): 15 s on 16 vCPUs (AMD EPYC).", "Our DFT code, DD-RSH-CAM single point (8 atoms, 75 k-points): 39 s on 16 vCPUs (AMD EPYC).", "Our DFT code, DD-RSH-CAM's screened stand-in single point with band energies (8 atoms, 75 k-points, bands at 5 k-points): 88 s on 16 vCPUs (AMD EPYC).", "Our DFT code, r²SCAN single point (8 atoms, 75 k-points): 8 s on 4 vCPUs (AMD EPYC).", "Our DFT code, HSE06 single point with band energies (8 atoms, 75 k-points, bands at 5 k-points): 66 s on 16 vCPUs (AMD EPYC).", "Our DFT code, r²SCAN single point with band energies (8 atoms, 5×5×5 k-mesh, bands at 4 k-points): 11 s on 4 vCPUs (AMD EPYC).", "Our DFT code, r²SCAN DFPT Γ-point phonons, permittivity and Born charges with their ground state (8 atoms, 147 k-points, 8×8×8 k-mesh for the density and further k-points of its own for the field's response): 7.6 min on 4 vCPUs (Intel Xeon Platinum 8259CL).", "pydefect, finite-size charge corrections, 20 runs: 2 to 3 s each on 4 vCPUs, summing to 51 s.", "Its runs, timed or not, include those on the perfect crystal, and the semilocal search for the defect's structures."]}}